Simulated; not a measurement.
{"formula": "Sb2SeS2", "space_group": "C2/m", "property": "band gap under pressure", "method": {"name": "r²SCAN+rVV10, from cells of slightly less and more volume with the shape and atoms relaxed, at 0 K", "program": "dft", "known_error": "In our tests of r²SCAN on nine mostly stiff crystals without moments, the gap's dE/d ln V was on average 1.0 eV from the measured one and its dE/dP 7 meV per GPa, though a soft crystal's error per GPa can be many times that."}, "notes": ["Its molecules, chains or layers are only weakly bound to one another, so the modulus, and any slope per GPa, is rough.", "The slopes leave out spin–orbit coupling, which can change them.", "The remaining notes are on the crystal's structure and ground state.", "Without spin–orbit coupling, a narrow gap in r²SCAN+rVV10 of a compound of Sb, Te, Hg or Tl can be too wide as well as too narrow."], "caution": "The crystal's structure or ground state is in some doubt; see the notes after the results.", "structure": {"cell": {"a": 14.634, "b": 3.837, "c": 9.518, "beta": 96.96}, "sites": [["Sb", "4i", 0.0069, 0, 0.2867], ["Sb", "4i", 0.2497, 0, 0.6925], ["Se", "4i", 0.358, 0, 0.4966], ["S", "4i", 0.1495, 0, 0.1654], ["S", "4i", 0.4315, 0, 0.1451]], "relaxed_in": "r²SCAN+rVV10", "starting_structure": "a calculated one from the Alexandria database"}, "values": {"gap_slope_with_pressure_meV_per_GPa": -149, "gap_slope_with_log_volume_eV": 2.34, "least_direct_gap_slope_with_log_volume_eV": 2.78, "hydrostatic_bulk_modulus_GPa": 15.7}, "ground_state": {"method": "r²SCAN+rVV10", "program": "dft", "energy_above_hull_meV_per_atom": 57, "band_gap_eV": 1.1, "band_gap_with_spin_orbit_eV": 1.05, "magnetic_order": "none"}, "notes_on_the_results": {"notes": ["With 2% less and more volume (steps of 0.02 in ln V), and the shape and atoms relaxed, the pressure changes by +0.34 and −0.29 GPa, which is a bulk modulus of 15.7 GPa. Each 1% of volume changes a by 0.32%, b by 0.04% and c by 0.71%, and the angles too.", "The r²SCAN+rVV10 gap changes by −45 meV when squeezed and by +49 meV when stretched, so dE/d ln V is 2.34 eV and dE/dP is −149.0 meV per GPa.", "The least direct gap changes by −54 meV when squeezed and by +57 meV when stretched, so its dE/d ln V is 2.78 eV and its dE/dP is −177.3 meV per GPa.", "The remaining notes are on the crystal's structure and ground state.", "The crystal's relaxation began in space group P-1 with 10 atoms in the primitive cell, and ended within 0.03 Å of the higher symmetry of space group C2/m.", "Started from a learned potential's guess instead, DFT relaxes the crystal into another form, with space group C2/m and 25.88 Å³ per atom, which is 13 meV per atom lower, and which the energy above the hull doesn't count."]}, "run_times": {"this_property": ["r²SCAN+rVV10 relaxation in a fixed cell, 11 runs (10 atoms, 150 k-points): from 24 s (5 steps) to 47 s (7 steps) on 16 vCPUs (AMD EPYC), summing to 6.6 min.", "r²SCAN+rVV10 single point with band energies, 3 runs (10 atoms, 36 k-points, bands at 85 k-points): 9 to 10 s each on 16 vCPUs (AMD EPYC), summing to 28 s.", "Together these used 1.9 vCPU-hours."]}}